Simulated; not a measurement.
{"formula": "KLiThSe3", "space_group": "Cmcm", "property": "relaxed structure and formation energy", "method": {"name": "r²SCAN+rVV10", "program": "our DFT code"}, "notes": ["A learned potential took the relaxation's first steps, and DFT finished it. No distortion of lower symmetry was looked for, except any that an order of spins or orbitals brings, so the crystal may be unstable against one.", "The values with spin–orbit coupling rest on a further run, with no atom moved. All the others leave it out. In our tests on ThN and ThTe, the coupling raised the formation energy by 0.01 eV per atom in our DFT code, but by 0.06 and 0.03 in VASP.", "The hull is built from a list of measured and predicted phases of these elements, in the same method. Most of those were relaxed by a learned potential and then loosely by DFT, which in a few left the potential's cell as it was.", "In our tests the cohesive energies of Th to Cm missed by up to 1 eV per atom.", "A label such as Se1 counts that element's sites, in the structure's order.", "The formation energy is relative to bcc K, bcc Li, fcc Th and trigonal Se.", "Our list of phases has no other structure of this formula, so none was compared.", "Thorium has no stable isotope, so this crystal is radioactive.", "The gap in r²SCAN+rVV10 is typically 20 to 30% too narrow, by our tests."], "structure": {"cell": {"a": 4.311, "b": 14.001, "c": 11.159}, "sites": [["K", "4c", 0, 0.2569, 0.25], ["Li", "4c", 0, 0.5355, 0.25], ["Th", "4a", 0, 0, 0], ["Se", "4c", 0, 0.9372, 0.25], ["Se", "8f", 0, 0.3687, 0.5595]], "relaxed_in": "r²SCAN+rVV10", "before_relaxation": {"source": "a calculated one from the Open Quantum Materials Database", "space_group": "Cmcm", "cell": {"a": 4.331, "b": 14.373, "c": 11.192}, "sites": [["K", "4c", 0, 0.2544, 0.25], ["Li", "4c", 0, 0.5326, 0.25], ["Th", "4a", 0, 0, 0], ["Se", "4c", 0, 0.9378, 0.25], ["Se", "8f", 0, 0.3721, 0.5596]]}}, "values": {"formation_energy_eV_per_atom": -1.788, "energy_above_hull_meV_per_atom": 2, "cohesive_energy_eV_per_atom": 4.62, "band_gap_eV": 2.77, "gap_is_direct": false, "least_direct_gap_eV": 2.78, "density_g_per_cm3": 5.08, "volume_Å3_per_atom": 28.07, "magnetic_order": "none", "formation_energy_with_spin_orbit_eV_per_atom": -1.788, "band_gap_with_spin_orbit_eV": 2.68, "least_direct_gap_with_spin_orbit_eV": 2.78, "dimensions_of_bonding": 3, "is_polar": false, "nearest_neighbours_Å": {"Li–Se": 2.51, "Th–Se": 2.91, "K–Se": 3.32}, "neighbours": {"K": "8 Se (2 at 3.32, 4 at 3.50 and 2 at 3.79 Å) and 2 Li at 3.78 Å [1 more Se at 4.48 Å]", "Li": "4 Se (2 at 2.51 and 2 at 2.56 Å) [LiSe₄ tetrahedron, angles 107 to 116°]", "Th": "6 Se (4 at 2.91 and 2 at 2.92 Å) [ThSe₆ octahedron, angles 84 to 96°]", "Se1": "2 Li at 2.56 Å (115° apart), 2 Th at 2.92 Å and 2 K at 3.32 Å", "Se2": "1 Li at 2.51 Å, 2 Th at 2.91 Å and 3 K (2 at 3.50 and 1 at 3.79 Å)"}, "shortest_distances_of_other_pairs_Å": {"Li–Th": 3.56}, "lowest_mixture_of_other_formulas": [{"formula": "K2ThSe3", "space_group": "C2/m", "share_of_atoms": 0.5, "formation_energy_eV_per_atom": -1.852, "structure_is_from": "Alexandria"}, {"formula": "Li2Se", "space_group": "Fm-3m", "share_of_atoms": 0.25, "formation_energy_eV_per_atom": -1.42, "structure_is_from": "the Materials Project"}, {"formula": "ThSe2", "space_group": "Pnma", "share_of_atoms": 0.25, "formation_energy_eV_per_atom": -2.036, "structure_is_from": "the Materials Project"}], "energy_above_that_mixture_meV_per_atom": 2}, "notes_on_the_results": {"notes": ["Through its 4 Se, Li shares edges with 4 Th, and corners with 2 Li (Li–Se–Li 115°). Through its 6 Se, Th shares edges with 4 Li and 2 Th, and corners with 2 Th (Th–Se–Th 145°). That count leaves out K.", "No moments survive from a start with parallel spins.", "The band gap is indirect, from the zone-boundary point k = (0, 0, 0.5) to the zone-boundary point k = (0, 1, 0). The least direct gap lies at the zone-boundary point k = (0, 1, 0). Here k is in the reciprocal axes of the conventional cell."], "on_the_method": {"known_error": "On compounds with a large volume per atom in our tests, it missed measured formation enthalpies by 0.06 eV per atom and volumes by 1.7% on average. Its competing phases and elements may have used any of our builds. Put on one zero, their energies agreed within 0.13 meV per atom in nine of ten, but about one magnetic run in fifty ended in another state."}}, "run_times": {"relaxation_and_ground_state": ["The learned potential PET-MAD, first guess at the structure, which DFT may not use (12 atoms): 14 s on 4 vCPUs (AMD EPYC).", "Our DFT code, r²SCAN+rVV10 single point, 3 runs (12 atoms): from 14 s (24 k-points) to 21 s (108 k-points) on 4 vCPUs, summing to 54 s.", "Our DFT code, r²SCAN+rVV10 relaxation (12 atoms, 24 k-points, 6 steps): 36 s on 4 vCPUs (Intel Xeon).", "Our DFT code, r²SCAN+rVV10 single point with band energies (12 atoms, 24 k-points, bands at 53 k-points): 5 s on 16 vCPUs (AMD EPYC).", "Our DFT code, r²SCAN+rVV10 single point with band energies, 2 runs (12 atoms, 24 k-points): 9 s (bands at 20 k-points) and 16 s (bands at 7 k-points) on 4 vCPUs.", "Our DFT code, r²SCAN+rVV10+SOC single point with band energies (12 atoms, 24 k-points, bands at 12 k-points): 23 s on 16 vCPUs (Intel Xeon).", "Together these used 16 vCPU-minutes."]}}